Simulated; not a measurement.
{"formula": "K2ReH9", "space_group": "P-62m", "property": "relaxed structure and ground state", "method": {"name": "rev-vdW-DF2", "program": "VASP 6.6.1", "in_general": "The crystal is relaxed with density functional theory in VASP, a plane-wave PAW code, using rev-vdW-DF2, a nonlocal van der Waals functional, with spin. DFT starts from a learned potential's guess (PET-MAD or PET-OMat) where that lies near the starting structure, and from the starting structure too where the guess goes far. A few collinear magnetic orders are tried wherever a moment survives, and the relaxation keeps the starting symmetry unless such an order lowers it. All this is at 0 K, for perfectly ordered crystals, without zero-point energy, spin–orbit coupling or a Hubbard U. VASP gives the energies, forces and stresses, and our own optimiser moves the atoms and the cell, with the stress corrected for the finite cutoff."}, "structure": {"cell": {"a": 9.433, "c": 5.478}, "sites": [["K", "3f", 0.4077, 0, 0], ["K", "3g", 0.7369, 0, 0.5], ["Re", "1a", 0, 0, 0], ["Re", "2d", "1/3", "2/3", 0.5], ["H", "3f", 0.8209, 0, 0], ["H", "6i", 0.1292, 0, 0.2186], ["H", "6k", 0.141, 0.5058, 0.5], ["H", "12l", 0.2201, 0.6895, 0.2745]], "relaxed_in": "rev-vdW-DF2", "starting_structure": "a measured one from the Crystallography Open Database", "before_relaxation": {"space_group": "P-62m", "cell": {"a": 9.599, "c": 5.549}, "sites": [["K", "3f", 0.4124, 0, 0], ["K", "3g", 0.7373, 0, 0.5], ["Re", "1a", 0, 0, 0], ["Re", "2d", "1/3", "2/3", 0.5], ["H", "3f", 0.825, 0, 0], ["H", "6i", 0.1288, 0, 0.2077], ["H", "6k", 0.1442, 0.5127, 0.5], ["H", "12l", 0.2238, 0.6916, 0.2805]]}}, "values": {"volume_Å3_per_atom": 11.73, "density_g_per_cm3": 3.23, "formation_energy_eV_per_atom": -0.271, "band_gap_eV": 5.03, "least_direct_gap_eV": 5.12, "magnetic_order": "none"}, "measured": ["Measured at an unlisted temperature: a = 9.599 Å and c = 5.549 Å (Bronger et al., Zeitschrift für anorganische und allgemeine Chemie 625, 1143, 1999; COD 1520899). The relaxed volume is 4.7% smaller. In the measured cell, the relaxed fractional coordinates put every atom within 0.07 Å of its measured place."], "notes_on_the_results": {"notes": ["Relaxed K₂ReH₉: space group P-62m, 36 atoms in the primitive cell, 11.73 Å³ per atom, 3.23 g/cm³", "Neighbours: K1 has 14 H at 2.85 to 2.98 Å. K2 has 14 H at 2.64 to 3.07 Å. Re1 and Re2 have 9 H at 1.69 to 1.72 Å [ReH₉ tricapped trigonal prism]. H1 has 1 Re at 1.69 Å and 2 K at 2.85 Å. H2 and H4 have 1 Re at 1.71 to 1.72 Å and 3 K at 2.64 to 2.96 Å. H3 has 1 Re at 1.69 Å and 4 K (2 at 2.98, 1 at 3.03 and 1 at 3.07 Å). The shortest K–Re distance is 3.52 Å.", "Formation energy: −0.271 eV per atom, from bcc K (space group Im-3m), hcp Re (space group P6_3/mmc) and H₂ molecules.", "Magnetism: no moments survive from a start with parallel spins.", "Band gap (rev-vdW-DF2): 5.03 eV, indirect, from L to K. The least direct gap is 5.12 eV, at H."]}, "run_times": {"this_calculation": ["The learned potential PET-MAD, first guess at the structure, which DFT may not use (36 atoms): 11 s on 4 vCPUs (AMD EPYC).", "VASP, rev-vdW-DF2 single point, 2 runs (36 atoms): 1.8 min (16 k-points, spin-polarised, light settings) and 1.9 min (96 k-points) on 32 vCPUs.", "The learned potential PET-OMat, finite-difference Hessian to precondition DFT's relaxation (36 atoms): 12 s on 4 vCPUs (AMD EPYC).", "VASP, rev-vdW-DF2 relaxation (36 atoms, 16 k-points, 4 steps): 3.6 min on 32 vCPUs (Intel Xeon).", "VASP, rev-vdW-DF2 single point with band energies (36 atoms, 45 k-points, bands at 71 k-points): 5.0 min on 32 vCPUs (Intel Xeon).", "Together these used 6.6 vCPU-hours."]}}